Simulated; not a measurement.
{"formula": "HoCuW2O8", "space_group": "P2/c", "property": "Bader charges", "method": {"name": "r²SCAN, with Bader's analysis of the density", "program": "our DFT code", "known_error": "In our tests on ten compounds of lanthanides with 4f in the core, our DFT code's charge on the lanthanide was 0.03 to 0.08 e higher than VASP's, and no other element's differed by more."}, "notes": ["Sites are numbered by element in the order of the structure's list, and are given only where an element's atoms differ by 0.05 e or more.", "A Bader charge is not an oxidation state: in a salt it's usually smaller, and in an alloy it also counts how the atoms share the space.", "Our own script averages the atoms' charges, and gives any maximum of the density on a bond between two like atoms of a non-metal or metalloid to those atoms.", "The values leave out spin–orbit coupling.", "The remaining notes are on the crystal's structure and ground state.", "Ho is calculated as trivalent, with its 4f electrons held in the core, so their moment and levels are left out. Its PAW file is pslibrary's, regenerated with an added f projector that was set by agreement with VASP.", "r²SCAN binds monovalent Cu in oxides too weakly against divalent Cu and the metal, by about 0.1 eV for each Cu atom in our test against measurement. So it makes Cu₂O unstable against CuO and Cu, though the real one is stable.", "r²SCAN puts Cu's and Ag's filled d levels too high, so such a compound's gap is typically 0.8 to 1.5 eV too narrow, and can close.", "The ground state's values with spin–orbit coupling are our DFT code's without it, plus the changes that VASP finds in r²SCAN, since our DFT code can't add it with our PAW files that hold 4f electrons in the core."], "values": {"mean_charges_e": {"Ho": 2.29, "Cu": 0.95, "W": 3.05, "O": -1.17}, "charges_of_unlike_sites_e": {"O1": -1.18, "O2": -1.12, "O3": -1.12, "O4": -1.25}, "mean_basin_volumes_Å3": {"Ho": 12.9, "Cu": 11.1, "W": 9.1, "O": 12.8}}, "structure": {"cell": {"a": 4.988, "b": 5.839, "c": 10.834, "beta": 113.55}, "sites": [["Ho", "2e", 0, 0.1925, 0.25], ["Cu", "2f", 0.5, 0.785, 0.25], ["W", "4g", 0.235, 0.3214, 0.9836], ["O", "4g", 0.1482, 0.4175, 0.615], ["O", "4g", 0.2115, 0.1286, 0.1075], ["O", "4g", 0.2716, 0.1312, 0.861], ["O", "4g", 0.3512, 0.3861, 0.4068]], "relaxed_in": "r²SCAN", "starting_structure": "a measured one from the Crystallography Open Database"}, "ground_state": {"method": "r²SCAN", "program": "our DFT code", "energy_above_hull_meV_per_atom": 16, "magnetic_order_without_4f_moments": "none"}, "run_times": {"this_property": ["Our DFT code, r²SCAN single point with Bader charges (24 atoms, 140 k-points): 15 s on 16 vCPUs (AMD EPYC)."]}}